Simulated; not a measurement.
{"formula": "PtPb", "space_group": "P6_3/mmc", "property": "a structure, formation energy and energy above competing phases from up to four learned potentials", "method": {"name": "a look by learned potentials, starting from the crystal as relaxed in r²SCAN", "program": "UPET 0.3.1; MACE 0.3.16; ASE 3.30", "run_in": "the learned potential PET-MAD", "as_run": ["Learned potentials relaxed the crystal again, with its symmetry kept, so the structure and all values here come from their relaxations and not from DFT's. They give no moments and no gap. This is PET-MAD's structure."], "in_general": "Up to four learned potentials, and not DFT, relax the crystal, its elements and its likeliest competing phases: PET-MAD 1.6 and PET-OMATPES, which learned r²SCAN, and PET-OMat and MACE-MPA-0, which learned PBE. The first that suits it gives the values. None has dispersion or tells magnetic orders apart. For nine in ten dense, nonmagnetic crystals, volume was within 1% of r²SCAN's, and energy above competing phases within 25 meV per atom. ASE relaxes each structure, and our own scripts compare their energies. A gas is taken as a solid, with a fixed correction to r²SCAN's gas in the potentials that learned that functional."}, "notes": ["potential | learned from | space group | volume (Å³ per atom) | formation energy (eV per atom) | height above the lowest mixture (meV per atom)", "Fixed settings of the potentials' relaxations of a crystal and its competing phases, unless a run says otherwise: BFGS moves the atoms and the cell together, in steps of up to 0.15 Å, until the forces are under 0.003 eV/Å or ten energies in a row lie within 0.04 meV per atom. It stops after 300 steps, or fewer in a cell of over 20 atoms, and has then settled only if its energy moved by under 2 meV per atom in the last fifth of those steps."], "values": {"volume_in_a_learned_potential_at_its_own_relaxed_structure_in_Å³_per_atom": 22.5, "formation_energy_in_a_learned_potential_at_its_own_relaxed_structures_in_eV_per_atom": -0.3, "energy_above_competing_phases_in_a_learned_potential_at_its_own_relaxed_structures_in_meV_per_atom": -47}, "structure": {"cell": {"a": 4.32, "c": 5.522}, "sites": [["Pt", "2a", 0, 0, 0], ["Pb", "2c", "1/3", "2/3", 0.25]], "relaxed_in": "r²SCAN", "starting_structure": "a calculated one from the Materials Project"}, "notes_on_the_results": {"notes": ["Learned potentials relaxed the crystal again, with its symmetry kept, so the structure and all values here come from their relaxations and not from DFT's. They give no moments and no gap. This is PET-MAD's structure.", "Relaxed PtPb: space group P6_3/mmc, 4 atoms in the primitive cell, 22.50 Å³ per atom, 14.85 g/cm³", "{\"group\": \"P6_3/mmc\", \"cell\": {\"a\": 4.339, \"c\": 5.52}, \"sites\": [[\"Pt\", \"2a\", 0, 0, 0], [\"Pb\", \"2c\", \"1/3\", \"2/3\", 0.25]]}", "Neighbours: Pt has 2 Pt at 2.76 Å and 6 Pb at 2.86 Å. Pb has 6 Pt at 2.86 Å. The shortest Pb–Pb distance is 3.73 Å.", "PET-MAD | r²SCAN | P6_3/mmc | 22.50 | −0.300 | −47", "PET-OMATPES | r²SCAN | P6_3/mmc | 22.39 | −0.316 | −76", "PET-OMat | PBE | P6_3/mmc | 23.25 | −0.235 | −45", "MACE-MPA-0 | PBE | P6_3/mmc | 23.05 | −0.247 | −53", "Each potential's energies are on its own scale. It relaxed the elements too, and the listed phases that were likeliest to compete: 5 compounds of other formulas. In PET-MAD the energy above these competing phases is −47 meV per atom, which is the height above the mixture.", "In PET-MAD, the lowest mixture is 70% Pt₃Pb₄ (from Alexandria, space group R-3m) and 30% Pt₂Pb (from Alexandria, space group Fd-3m), by atoms. In PET-OMATPES, PET-OMat and MACE-MPA-0, it is 73% Pt₃Pb₄ (from Alexandria, space group R-3m) and 27% Pt₁₆Pb₇ (structure by analogy, space group I-42m), by atoms.", "Relaxing the crystal took 5 steps in PET-MAD, 4 steps in PET-OMATPES (from PET-MAD's result), 8 steps in PET-OMat and 7 steps in MACE-MPA-0."]}, "run_times": {"this_calculation": ["The learned potentials MACE-MPA-0, PET-MAD, PET-OMat and PET-OMATPES, relaxation in each, 10 runs: from 13 s (4 atoms) to 38 s (20 atoms) on 4 vCPUs (AMD EPYC), summing to 4.5 min."]}}